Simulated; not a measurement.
{"formula": "Cu4FeGe2S7", "space_group": "C2", "property": "electric field gradients and quadrupole couplings", "method": {"name": "r²SCAN", "program": "dft", "known_error": "In our tests on 74 crystals, none a known magnet or with a U, 83 quadrupole couplings lay typically 10% from the measured ones, but small ones can be far off, and in four salts with nearly degenerate d orbitals Fe's Mössbauer splittings were mostly 1.6 to 3 times too large."}, "notes": ["The gradients are for atoms at rest. Vzz is the tensor's principal value of largest size. A coupling is the size of eQVzz/h, for the isotope's tabulated quadrupole moment Q (Stone, IAEA, INDC(NDS)-0833, 2021). A site's number counts its element's sites in the structure's order.", "The gradients are those of the magnetic state, whose order, uneven filling of the orbitals or slight distortion can give a site a gradient or an asymmetry that the structure's symmetry forbids. Where it makes a site's atoms differ, the largest is given. An NQR line leaves out the hyperfine field of that order, which would split it.", "The remaining notes are on the crystal's structure and ground state.", "r²SCAN can choose the wrong magnetic order, or give one to a crystal that really has none."], "caution": "Some of these results are doubtful; see the notes after them.", "structure": {"cell": {"a": 11.71, "b": 5.314, "c": 8.343, "beta": 98.54}, "sites": [["Cu", "4c", 0.1424, 0, 0.4332], ["Cu", "4c", 0.2118, 0.5035, 0.1427], ["Fe", "2a", 0, 0.0108, 0], ["Ge", "4c", 0.0753, 0.5198, 0.7167], ["S", "2b", 0, 0.262, 0.5], ["S", "4c", 0.0705, 0.7559, 0.2168], ["S", "4c", 0.1444, 0.2597, 0.9228], ["S", "4c", 0.2171, 0.7514, 0.6445]], "relaxed_in": "r²SCAN", "starting_structure": "a calculated one from the Open Quantum Materials Database"}, "values": {"sites": {"Cu1": {"Vzz_1e21_V_per_m2": 1.06, "asymmetry": 0.86, "Vzz_axis": "at 76° to its shortest bond (to S)", "isotope": "63Cu", "quadrupole_coupling_size_MHz": 5.64, "highest_NQR_line_MHz": 3.15}, "Cu2": {"Vzz_1e21_V_per_m2": -1.43, "asymmetry": 0.61, "Vzz_axis": "at 37° to its shortest bond (to S)", "isotope": "63Cu", "quadrupole_coupling_size_MHz": 7.59, "highest_NQR_line_MHz": 4.02}, "Fe": {"Vzz_1e21_V_per_m2": -10.6, "asymmetry": 0.08}, "Ge": {"Vzz_1e21_V_per_m2": 5.79, "asymmetry": 0.49, "isotope": "73Ge", "quadrupole_coupling_size_MHz": 27.4, "highest_NQR_line_MHz": 4.48}, "S1": {"Vzz_1e21_V_per_m2": -11.9, "asymmetry": 0.71, "isotope": "33S", "quadrupole_coupling_size_MHz": 20.0, "highest_NQR_line_MHz": 10.8}, "S2": {"Vzz_1e21_V_per_m2": 12.5, "asymmetry": 0.01, "isotope": "33S", "quadrupole_coupling_size_MHz": 21.0, "highest_NQR_line_MHz": 10.5}, "S3": {"Vzz_1e21_V_per_m2": 12.7, "asymmetry": 0.02, "isotope": "33S", "quadrupole_coupling_size_MHz": 21.3, "highest_NQR_line_MHz": 10.6}, "S4": {"Vzz_1e21_V_per_m2": 13.4, "asymmetry": 0.02, "isotope": "33S", "quadrupole_coupling_size_MHz": 22.6, "highest_NQR_line_MHz": 11.3}}}, "ground_state": {"method": "r²SCAN", "program": "dft", "energy_above_hull_meV_per_atom": 0, "magnetic_order": "antiferromagnetic"}, "notes_on_the_results": {"notes": ["By Löwdin's projections, Cu1's d orbitals hold 9.78 electrons, and dxy + dx²−y² − (dxz + dyz)/2 − dz² is −0.01, with z along the axis of Vzz; Cu2's d orbitals hold 9.78 electrons, and dxy + dx²−y² − (dxz + dyz)/2 − dz² is −0.02, with z along the axis of Vzz. These counts move charge from anions to cations, so they compare only between sites with like neighbours, and to about 0.03 electron. A positive imbalance makes Vzz more positive, but uneven p orbitals, which aren't counted, often outweigh it.", "Where the asymmetry is near 1, Vzz's sign and axis say little.", "The remaining notes are on the crystal's structure and ground state.", "Without a U, the gap in r²SCAN of a compound with moments on an open d shell can be several times too narrow."]}, "run_times": {"this_property": ["r²SCAN single point with electric field gradients (28 atoms, 96 k-points, spin-polarised): 2.0 min on 16 vCPUs (AMD EPYC).", "r²SCAN single point (28 atoms, 96 k-points, spin-polarised): 4.7 min on 16 vCPUs (AMD EPYC).", "Together these used 1.8 vCPU-hours."]}}